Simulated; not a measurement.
{"material": "amorphous Zr₇₇P₂₃", "nominal_atomic_percent": {"P": 23.0, "Zr": 77.0}, "how_its_cells_were_made": "The learned potential PET-MAD-S 1.6 cooled 6 melts of about 100 atoms (starting temperature 2500 to 2700 K) at 27 to 30 K/ps, with its pressure corrected to DFT's, to 45% of their starting temperature, and then to 300 K in a few ps. VASP, in r²SCAN at one k-point, without spin, then relaxed each glass's atoms and volume at 0 K. So fast a quench leaves more disorder than a real glass has, and the composition may really crystallise or unmix.", "cell": "Number 1 of 6. One cell's values scatter about the glass's.", "atoms_in_the_cell": {"P": 22, "Zr": 75}, "structure": {"method": "A learned potential's quench, relaxed in r²SCAN by VASP.", "cubic_cell_side_angstrom": 12.589, "positions_angstrom": {"P": [[1.54, 0.87, 8.35], [2.12, 11.55, 5.51], [11.02, 0.71, 2.08], [7.97, 6.01, 7.01], [5.15, 6.96, 9.25], [5.54, 10.95, 4.45], [11.64, 2.4, 5.84], [11.23, 7.71, 0.91], [9.26, 11.31, 6.33], [4.91, 1.85, 6.07], [12.11, 2.87, 11.25], [8.38, 10.97, 1.2], [5.32, 2.9, 10.39], [8.12, 3.87, 2.08], [8.44, 5.09, 10.96], [1.99, 1.57, 2.39], [0.91, 5.31, 3.07], [5.44, 5.55, 4.29], [5.99, 11.32, 9.34], [2.83, 6.83, 6.39], [8.83, 1.07, 10.09], [1.92, 9.47, 10.43]], "Zr": [[3.88, 0.46, 3.94], [6.98, 3.59, 6.42], [6.57, 4.77, 9.09], [6.37, 6.59, 11.54], [6.01, 8.33, 3.83], [11.02, 9.96, 4.78], [9.94, 3.43, 9.72], [9.92, 0.06, 12.24], [9.41, 9.19, 11.95], [11.0, 7.14, 5.52], [6.57, 10.5, 6.87], [1.08, 5.09, 10.62], [4.13, 9.38, 8.82], [8.08, 5.72, 4.29], [5.83, 5.41, 1.71], [3.1, 5.42, 8.56], [11.65, 0.62, 9.67], [3.91, 7.81, 1.15], [3.15, 6.94, 3.87], [0.67, 11.96, 3.37], [0.22, 0.69, 0.26], [10.39, 2.97, 0.83], [3.2, 3.99, 3.02], [7.13, 0.55, 5.31], [8.23, 1.0, 2.06], [6.05, 2.91, 3.58], [3.71, 2.56, 8.38], [11.11, 9.34, 7.91], [4.34, 2.09, 1.07], [8.15, 10.67, 3.86], [1.39, 10.7, 8.06], [1.0, 8.9, 5.68], [3.81, 4.28, 5.89], [7.23, 11.9, 11.6], [11.01, 10.59, 1.74], [0.79, 5.12, 5.68], [0.24, 8.1, 3.06], [12.45, 2.72, 3.36], [3.25, 10.01, 3.11], [10.1, 4.5, 6.73], [7.33, 2.92, 12.04], [10.35, 0.34, 4.49], [8.5, 8.52, 6.24], [5.57, 6.97, 6.65], [6.62, 1.29, 8.63], [2.89, 12.07, 0.98], [6.99, 8.86, 9.63], [2.12, 2.22, 10.88], [9.33, 8.18, 2.89], [4.52, 10.09, 11.79], [1.14, 6.47, 0.73], [9.53, 1.44, 7.36], [3.21, 7.35, 11.06], [8.93, 11.22, 9.05], [1.38, 7.79, 8.32], [11.92, 10.75, 10.83], [8.65, 6.16, 0.74], [9.23, 6.95, 9.27], [3.86, 4.5, 11.93], [2.14, 12.02, 10.51], [11.79, 6.03, 8.42], [4.1, 12.29, 7.45], [12.25, 7.96, 10.87], [9.33, 2.92, 4.28], [0.07, 3.04, 8.19], [12.1, 12.34, 6.68], [0.99, 3.59, 0.75], [3.84, 9.44, 5.95], [4.74, 0.48, 11.03], [10.92, 5.42, 2.63], [11.06, 5.45, 11.82], [1.86, 1.81, 5.79], [5.78, 11.78, 1.88], [1.27, 9.62, 0.46], [6.8, 8.83, 0.93]]}}, "density": {"method": "The volume that VASP's r²SCAN gave after the learned potential's quench.", "known_error": "Against 31 measured amorphous metals it was 3% high on average, and its root-mean-square error in a change was 9%.", "g_per_cm3": 6.26}, "resistivity": {"method": "Calculated by the Kubo–Greenwood formula, in r²SCAN without spin, by our plane-wave PAW DFT code, at 500 eV on a shifted 3×3×3 mesh. The formula's delta function is broadened to a half-width of 0.1 eV at 1/e of its height. The conductivity is averaged over the axes. The structure is VASP's relaxed one, with no thermal motion, so the temperature enters only by the Fermi function. Spin–orbit coupling, localisation beyond the cell, and a real sample's impurities, voids and surfaces are left out.", "known_error": "It narrowly missed our bar on 93 measured amorphous metals with under 40% of Mn, Fe and Co. It was about 10% low on average, and the root-mean-square error of the logarithm was 26% (32% among films), against 53% for one constant. By a split made afterwards, the 71 that are based on transition metals give 21% against 28%, with 83% of clearly different pairs in the right order, where our bar is 85%. All ten that measure over 300 µΩ cm came out at 0.4 to 0.7 of that. Only one of the 93 held nitrogen, and none was a boride or phosphide of an early transition metal.", "cautions": ["Some of these results are doubtful; see the notes after them."], "at_300_k_microohm_cm": 189.0, "at_other_broadenings_microohm_cm": {"0.05 eV": 202.0, "0.2 eV": 180.0, "0.4 eV": 173.0}, "notes_on_the_results": {"cautions": ["In this cell, the program found no broadening at which the conductivity is level at 300 K.", "Among the checked alloys that were calculated at 100 to 200 µΩ cm, one constant did as well as this method (22%), so a small difference from another such alloy may not be real."]}}, "density_of_states": {"method": "Our sums over the same levels, in r²SCAN without spin, by our plane-wave PAW DFT code, each broadened by exp(−x²/s²) with s = 0.15 eV, and counting both spins.", "known_error": "It wasn't checked against measurements. A measured Sommerfeld coefficient is larger than the bare one, by the electrons' coupling to vibrations and spins.", "at_the_fermi_level_per_ev_and_atom": 0.86}, "run_times": ["r²SCAN ground state and Kubo–Greenwood sums in our DFT code (97 atoms): 248 s on 16 vCPUs (AMD EPYC)."]}